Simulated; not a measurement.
{"formula": "CsSn2Br5", "space_group": "I4/mcm", "property": "Seebeck coefficient against doping and temperature", "of": {"carriers": "holes"}, "method": {"name": "Boltzmann equation at a constant relaxation time, on r²SCAN's bands with spin–orbit coupling and without rVV10", "program": "The DFT code and BoltzTraP2 26.3.1", "known_error": "In our only tests with gaps over 1 eV in r²SCAN, on three oxides and TiCoSb, whose gaps reach 2.2 eV, it fell short of all 14 measured coefficients, typically by a third."}, "notes": ["BoltzTraP2 interpolated the bands from 149 k-points that symmetry leaves distinct, and misses further points near the edges by about 1 meV.", "Each mass is that of one parabolic band with as many holes and the same conductivity or Seebeck coefficient.", "The values without an axis are for grains of all orientations side by side.", "While one sign of carrier conducts, the coefficient depends on how the relaxation time changes with energy, and not on its length. The second set of values has scattering in proportion to the density of states, which in doped crystals missed measurements by more, nearly always falling short, and sometimes had the wrong sign.", "The highest power factor is sought among the dopings of 10¹⁷ to 10²¹ per cm³ that give the coefficient the carriers' own sign, and leave the Fermi level within 0.5 eV of the gap.", "Doping only moves the Fermi level in the static crystal's bands, which is crude at 10²¹ per cm³. Phonon drag and polarons are left out, and whether the crystal can be so doped or so heated isn't calculated.", "The remaining notes are on the crystal's structure and ground state.", "The gap of a halide in r²SCAN+rVV10 is typically 25 to 35% too narrow, by our tests."], "values": {"net_doping_per_cm3": [1e+18, 1e+19, 1e+20, 1e+21], "seebeck_coefficient_microvolt_per_K": {"300 K": [710, 512, 315, 131], "600 K": [769, 571, 372, 174], "900 K": [789, 590, 392, 189]}, "seebeck_coefficient_with_scattering_by_density_of_states_microvolt_per_K": {"300 K": [661, 464, 272, 120], "600 K": [765, 567, 370, 183], "900 K": [801, 602, 404, 207]}, "seebeck_coefficient_by_axis_microvolt_per_K": {"a": {"300 K": [716, 518, 322, 138], "600 K": [777, 578, 380, 181], "900 K": [795, 597, 398, 195]}, "c": {"300 K": [692, 493, 296, 101], "600 K": [736, 538, 339, 136], "900 K": [756, 558, 359, 154]}}, "conductivity_over_relaxation_time_1e18_per_ohm_m_s": {"300 K": [0.0092, 0.092, 0.9, 7.6], "600 K": [0.007, 0.07, 0.69, 6.4], "900 K": [0.0059, 0.059, 0.59, 5.5]}, "conductivity_over_relaxation_time_by_axis_1e18_per_ohm_m_s": {"a": {"300 K": [0.011, 0.1, 1.0, 9.0], "600 K": [0.0085, 0.085, 0.85, 8.0], "900 K": [0.0074, 0.074, 0.74, 7.0]}, "c": {"300 K": [0.0065, 0.065, 0.63, 4.8], "600 K": [0.004, 0.04, 0.39, 3.3], "900 K": [0.0029, 0.029, 0.28, 2.4]}}, "fermi_level_below_the_valence_band_top_eV": {"300 K": [-0.15, -0.1, -0.03, 0.04], "600 K": [-0.36, -0.24, -0.12, 0.01], "900 K": [-0.58, -0.4, -0.22, -0.03]}, "conductivity_mass_in_electron_masses": {"300 K": [3.1, 3.1, 3.1, 3.7], "600 K": [4.0, 4.0, 4.1, 4.4], "900 K": [4.8, 4.8, 4.8, 5.1]}, "seebeck_mass_in_electron_masses": {"300 K": [5.4, 5.4, 5.3, 5.0], "600 K": [4.2, 4.2, 4.2, 3.8], "900 K": [3.3, 3.3, 3.2, 2.9]}, "highest_power_factor_over_relaxation_time_1e10_W_per_m_K2_s": {"300 K": 14, "600 K": 19, "900 K": 20}, "doping_at_that_power_factor_per_cm3": {"300 K": 6e+20, "600 K": 9e+20, "900 K": 9e+20}, "seebeck_coefficient_at_that_power_factor_microvolt_per_K": {"300 K": 174, "600 K": 187, "900 K": 196}, "gap_of_these_bands_eV": 2.56}, "structure": {"cell": {"a": 8.443, "c": 15.165}, "sites": [["Cs", "4a", 0, 0, 0.25], ["Sn", "8h", 0.1818, 0.6818, 0], ["Br", "4c", 0, 0, 0], ["Br", "16l", 0.1582, 0.6582, 0.3698]], "relaxed_in": "r²SCAN+rVV10", "starting_structure": "a measured one from the Crystallography Open Database"}, "ground_state": {"method": "r²SCAN+rVV10", "program": "dft", "energy_above_hull_meV_per_atom": 0, "magnetic_order": "none"}, "notes_on_the_results": {"notes": ["The bands have a gap of 2.56 eV, against a gap of 2.63 eV without spin–orbit coupling.", "Within 0.3 eV of their top, the valence bands have maxima at a point near k = (0.27, 0.27, 1) (4 valleys). Here k is in the reciprocal axes of the conventional cell. Valleys with a barrier of under 15 meV between them count as one."]}, "run_times": {"this_property": ["r²SCAN single point, 2 runs (16 atoms): 9 s (16 k-points) and 16 s (75 k-points) on 4 vCPUs (AMD EPYC).", "r²SCAN single point with band energies, 2 runs (16 atoms, 16 k-points): 6 s (bands at 26 k-points) and 8 s (bands at 38 k-points) on 16 vCPUs (AMD EPYC).", "r²SCAN+SOC single point with band energies, 3 runs (16 atoms, 16 k-points): from 11 s (bands at 12 k-points) to 71 s (bands at 85 k-points) on 16 vCPUs (AMD EPYC), summing to 2.2 min.", "BoltzTraP2, band interpolation and Boltzmann transport (16 atoms, 13 bands, 149 irreducible k-points): 4 s on 4 vCPUs (Intel Xeon).", "BoltzTraP2, band interpolation and search for valleys (16 atoms, 13 bands, 149 irreducible k-points): 2 s on 4 vCPUs (Intel Xeon).", "Together these used 41 vCPU-minutes."]}}